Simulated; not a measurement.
{"material": "amorphous SiO₂/largely crystalline HfO₂ with an oxide layer of 50% Tc and 50% Y, at 3.6×10¹⁴ cations/cm²", "family": "thinner and thicker dipole layers between amorphous silica and largely crystalline hafnia", "design": {"dopant": "Tc", "codopant": "Y", "share": 50, "cations": 4}, "added_cations_1e14_per_cm2": {"Tc": 1.81, "Y": 1.81}, "method": "Learned potentials made this structure. NEP89 quenched the two films, and PET-MAD relaxed them, and then, with every mass set to 25 u, melted the middle of the stack at 5000 K, held it at 3200 K for 4.5 ps, cooled it to 1400 K in 9 ps and then to 100 K, and relaxed it. r²SCAN at 500 eV (PAW, Γ point, dipole correction) then relaxed it for up to 12 steps, towards 0.12 eV/Å. Atoms tagged 0 stayed where the potentials put them, and those tagged 2 moved as one body. The undoped stacks' and crystalline oxides' values were calculated beforehand in the DFT code, with the same PAW files. A threshold shift is the vacuum step of a blank, which is the same stack with a layer of HfO₂, less this stack's. In trials with Tc alone, at eight cations a cell, no chain of bonds joined the silica to the hafnia in 8 of 11 cells. The shift of such a cell is that of two separate faces with the oxide between them, and not of a bonded gate stack. The blank's layer has as many cations as this one. What HSE06 adds to the blank is taken from a blank with eight. No cell was tested for whether bonds still join the silica to the hafnia.", "check_against_measurements": "At this dose the method failed its check. With La, Al and Y, mean shifts from the blank were 0.165 V off, where predicting no shift gives 0.166, though the three came out in the measured order. From the stack with no layer, which wasn't the check's zero, they were 0.05 V off. The measured values were interpolated or scaled from other doses, and the other elements and quantities are unchecked at this one. No measured shift was compared for Tc. Measured with Y alone, in other stacks: −0.14 V for 0.1 nm of its oxide, and −0.22 V for 0.7 nm (Zheng et al., IEEE Transactions on Electron Devices, 2022).", "limits": "There is no silicon channel, gate metal or fixed charge, and the layer was put at the interface by hand. The potentials have no explicit long-range electrostatics. PET-MAD's energies favour large dipoles more than r²SCAN's do, so it probably exaggerates differences between layers. The slab's free faces can set its gap. The melt's height is fixed by an assumed volume for each oxide, which the added thickness mostly repeats.", "note": "This is one small glass. Its step scatters from glass to glass by 0.6 to 1.2 V, depending on the layer, so only the mean of many is a prediction. A state's shares are as the DFT code divides it among the atoms, and another division would give other shares.", "zero_of_the_shifts": "The blank only adds HfO₂ to HfO₂, which should shift nothing, yet its vacuum step lies 0.21 ± 0.05 V from that of the stack with no layer, for an unknown cause. So the zero of these shifts is unsure by about that much, and those from the blank were mostly more negative than the measured ones.", "threshold_shift_of_all_cells_V": {"mean": -0.266, "standard_error": 0.083, "cells": 114, "mean_from_the_stack_with_no_layer": -0.044}, "r2SCAN": {"vacuum_step_hafnia_less_silica_eV": -1.613, "slab_gap_eV": 1.047, "highest_filled_state_shares": {"O": 0.94, "Si": 0.0, "Hf": 0.05, "Y": 0.01, "Tc": 0.0}, "lowest_empty_state_shares": {"O": 0.5, "Si": 0.01, "Hf": 0.02, "Y": 0.0, "Tc": 0.47}, "threshold_shift_V": -0.089, "largest_force_left_eV_per_angstrom": 0.067, "dopants": {"Tc": {"effective_coordination_number": 4.12, "oxygen_bond_angstrom": 1.75, "share_of_its_oxygens_on_Si": 0.11, "share_of_its_oxygens_on_Hf": 0.56}, "Y": {"effective_coordination_number": 5.68, "oxygen_bond_angstrom": 2.3, "share_of_its_oxygens_on_Si": 0.0, "share_of_its_oxygens_on_Hf": 0.91}}, "Si_O_Si_bridges": 45, "oxygens_on_one_Si": 6, "O_O_bonds": 0}, "structure_from_the_learned_potentials": {"cell_angstrom": [10.5, 10.5, 28.0], "elements": "O Si Si O O Si Si O O Si O O Si O O O O O Si O O O O O O O O O Si O O Si O O O Si Si O O O Si O O O Si O O Si O O Si Si Si O Si O O O O Si O O Si Si Si O Si Si O O O O O O Hf O Hf Hf O O O O Hf Hf O Hf O O O O O O Hf Hf O O Hf Hf O O Hf O O Hf Hf O O O O Hf Hf O O Hf O O Hf O O O O O Hf O O Hf O Hf O Hf O O O O Hf O O O Hf O O O O Hf O Y O O O Y O O O O Tc Tc O O", "tags": "01110100000101101000111101010101000000001111011110100011100101011101100111221122212122111222121122112212222111121121112212121211122222121122112111111111111111", "positions_angstrom": [[0.079, 10.281, 7.388], [7.484, 2.188, 13.006], [6.044, 5.91, 9.811], [0.86, 3.706, 9.557], [1.404, 2.57, 7.185], [6.626, 3.415, 8.761], [5.028, 10.358, 6.753], [2.867, 2.865, 5.074], [10.083, 4.404, 7.408], [9.795, 4.608, 5.797], [2.537, 8.238, 8.157], [7.274, 2.271, 9.772], [1.362, 2.436, 5.563], [8.804, 8.2, 11.169], [4.886, 0.886, 10.644], [9.0, 10.304, 5.229], [6.676, 7.405, 9.472], [5.268, 10.115, 8.332], [1.043, 3.939, 7.984], [8.203, 4.44, 5.445], [8.58, 9.141, 8.748], [5.736, 8.188, 12.628], [10.483, 10.15, 11.967], [0.508, 8.846, 9.803], [4.459, 1.349, 6.449], [2.092, 8.688, 15.438], [0.972, 0.906, 5.173], [4.212, 8.896, 10.599], [0.024, 10.211, 5.751], [1.428, 4.884, 11.825], [4.045, 9.175, 6.22], [5.831, 2.192, 10.606], [6.815, 3.069, 7.229], [0.403, 8.743, 5.23], [2.076, 5.134, 7.59], [9.358, 0.05, 8.441], [3.682, 5.298, 7.811], [0.218, 3.483, 5.036], [10.279, 6.094, 5.347], [7.656, 1.917, 5.11], [4.201, 8.155, 12.066], [9.37, 4.691, 11.248], [8.183, 3.505, 13.502], [0.196, 2.406, 11.688], [0.621, 7.326, 5.97], [4.472, 5.657, 9.271], [4.155, 6.911, 14.865], [5.234, 9.97, 9.95], [6.752, 9.721, 10.537], [2.228, 7.192, 5.759], [10.4, 8.662, 11.31], [4.264, 2.882, 5.92], [7.805, 0.562, 5.974], [8.265, 0.832, 7.52], [9.864, 1.056, 11.386], [5.154, 3.208, 9.538], [7.015, 4.957, 8.894], [6.435, 10.212, 5.97], [4.238, 3.925, 7.178], [1.798, 6.411, 11.432], [4.31, 6.599, 7.058], [1.529, 6.514, 9.82], [3.308, 7.849, 6.768], [0.278, 3.951, 11.079], [1.165, 7.74, 8.821], [9.721, 0.86, 9.778], [7.058, 3.302, 5.658], [7.721, 8.53, 9.96], [3.335, 6.785, 11.841], [5.545, 3.432, 5.041], [0.199, 7.421, 7.554], [8.419, 1.112, 12.187], [1.385, 6.811, 18.432], [4.376, 3.4, 14.649], [4.093, 3.735, 21.438], [0.211, 3.738, 22.913], [0.241, 8.68, 18.715], [8.0, 5.341, 12.666], [5.508, 5.49, 20.955], [2.979, 5.485, 21.15], [2.653, 0.234, 22.961], [9.5, 7.227, 19.393], [6.756, 1.984, 22.539], [0.162, 2.215, 18.739], [8.23, 5.486, 21.15], [6.757, 8.984, 22.539], [1.74, 1.77, 17.446], [6.556, 3.194, 15.937], [9.63, 8.608, 17.15], [7.902, 7.234, 22.962], [5.462, 3.738, 22.91], [5.506, 1.988, 20.953], [5.487, 2.069, 18.827], [1.508, 8.983, 22.54], [6.871, 1.17, 14.156], [9.369, 3.704, 19.308], [1.507, 5.484, 22.541], [4.094, 7.235, 21.44], [4.112, 7.016, 19.313], [1.922, 9.651, 17.765], [1.507, 1.984, 22.538], [0.212, 0.238, 22.912], [3.402, 8.927, 13.267], [9.344, 3.735, 21.438], [9.344, 7.237, 21.439], [0.211, 7.24, 22.914], [0.257, 1.989, 20.955], [0.796, 7.556, 12.068], [9.118, 6.46, 13.77], [5.111, 1.773, 15.342], [5.83, 5.697, 18.762], [2.98, 8.984, 21.15], [3.043, 0.658, 15.311], [6.753, 9.609, 13.609], [7.903, 0.234, 22.961], [7.251, 1.661, 18.039], [5.431, 4.913, 15.499], [6.705, 3.888, 18.955], [2.652, 7.232, 22.963], [2.979, 1.987, 21.149], [6.676, 7.402, 18.991], [8.229, 8.986, 21.15], [5.384, 8.908, 18.709], [2.653, 3.734, 22.964], [6.414, 5.639, 11.354], [9.343, 0.236, 21.437], [4.59, 0.237, 19.359], [10.303, 5.499, 18.719], [9.968, 0.211, 19.033], [4.092, 0.236, 21.438], [5.461, 0.239, 22.911], [0.258, 5.49, 20.956], [8.229, 1.986, 21.149], [5.461, 7.238, 22.914], [2.903, 5.396, 18.68], [0.258, 8.988, 20.954], [6.662, 9.682, 17.563], [4.507, 1.865, 17.152], [6.758, 5.484, 22.54], [5.508, 8.988, 20.956], [0.277, 0.27, 15.73], [4.149, 3.873, 19.358], [7.903, 3.734, 22.963], [7.947, 3.574, 17.395], [7.884, 8.983, 14.962], [8.484, 0.027, 17.0], [6.678, 5.797, 14.314], [6.838, 5.541, 16.95], [1.34, 4.086, 18.643], [8.381, 6.874, 15.681], [6.15, 2.57, 12.134], [4.246, 5.417, 17.218], [9.533, 2.23, 17.135], [5.167, 9.926, 14.781], [1.798, 0.334, 16.46], [3.76, 8.55, 15.131], [4.3, 8.645, 16.824], [9.364, 5.194, 17.034]]}, "structure_after_r2SCAN": {"cell_angstrom": [10.5, 10.5, 28.0], "elements": "O Si Si O O Si Si O O Si O O Si O O O O O Si O O O O O O O O O Si O O Si O O O Si Si O O O Si O O O Si O O Si O O Si Si Si O Si O O O O Si O O Si Si Si O Si Si O O O O O O Hf O Hf Hf O O O O Hf Hf O Hf O O O O O O Hf Hf O O Hf Hf O O Hf O O Hf Hf O O O O Hf Hf O O Hf O O Hf O O O O O Hf O O Hf O Hf O Hf O O O O Hf O O O Hf O O O O Hf O Y O O O Y O O O O Tc Tc O O", "tags": "01110100000101101000111101010101000000001111011110100011100101011101100111221122212122111222121122112212222111121121112212121211122222121122112111111111111111", "positions_angstrom": [[0.079, 10.281, 7.388], [7.388, 2.134, 13.044], [6.011, 5.908, 9.746], [0.82, 3.649, 9.549], [1.404, 2.57, 7.185], [6.587, 3.378, 8.755], [5.028, 10.358, 6.753], [2.867, 2.865, 5.074], [10.083, 4.404, 7.408], [9.795, 4.608, 5.797], [2.537, 8.238, 8.157], [7.232, 2.233, 9.766], [1.362, 2.436, 5.563], [8.765, 8.123, 11.094], [4.919, 0.821, 10.725], [9.0, 10.304, 5.229], [6.649, 7.386, 9.363], [5.268, 10.115, 8.332], [1.043, 3.939, 7.984], [8.203, 4.44, 5.445], [8.547, 9.153, 8.731], [5.456, 8.1, 12.537], [10.37, 10.083, 11.988], [0.512, 8.842, 9.818], [4.459, 1.349, 6.449], [1.651, 8.598, 15.027], [0.972, 0.906, 5.173], [4.116, 8.848, 10.429], [0.024, 10.211, 5.751], [1.283, 4.816, 11.812], [4.045, 9.175, 6.22], [5.797, 2.175, 10.607], [6.815, 3.069, 7.229], [0.403, 8.743, 5.23], [2.076, 5.134, 7.59], [9.358, 0.05, 8.441], [3.682, 5.298, 7.811], [0.218, 3.483, 5.036], [10.279, 6.094, 5.347], [7.656, 1.917, 5.11], [3.988, 8.091, 11.873], [9.235, 4.537, 11.203], [8.129, 3.403, 13.6], [0.136, 2.33, 11.703], [0.621, 7.326, 5.97], [4.437, 5.639, 9.264], [3.782, 6.921, 14.551], [5.201, 9.933, 9.93], [6.69, 9.609, 10.584], [2.228, 7.192, 5.759], [10.336, 8.612, 11.293], [4.264, 2.882, 5.92], [7.805, 0.562, 5.974], [8.265, 0.832, 7.52], [9.778, 0.998, 11.412], [5.101, 3.149, 9.516], [6.968, 4.921, 8.87], [6.435, 10.212, 5.97], [4.238, 3.925, 7.178], [1.646, 6.324, 11.384], [4.31, 6.599, 7.058], [1.404, 6.464, 9.778], [3.308, 7.849, 6.768], [0.174, 3.855, 11.052], [1.153, 7.742, 8.814], [9.679, 0.833, 9.799], [7.058, 3.302, 5.658], [7.693, 8.482, 9.907], [3.2, 6.685, 11.714], [5.545, 3.432, 5.041], [0.199, 7.421, 7.554], [8.312, 1.072, 12.184], [0.734, 6.623, 18.073], [3.869, 3.322, 14.233], [3.393, 3.546, 21.084], [-0.489, 3.548, 22.559], [-0.387, 8.491, 18.379], [7.831, 5.187, 12.616], [4.808, 5.301, 20.602], [2.278, 5.296, 20.796], [1.952, 0.044, 22.607], [8.847, 7.049, 19.033], [6.056, 1.795, 22.185], [-0.46, 2.046, 18.396], [7.53, 5.296, 20.797], [6.057, 8.794, 22.185], [1.12, 1.539, 17.096], [5.984, 3.148, 15.557], [9.061, 8.428, 16.798], [7.202, 7.044, 22.608], [4.762, 3.549, 22.557], [4.805, 1.798, 20.599], [4.824, 1.903, 18.454], [0.808, 8.793, 22.186], [6.635, 1.096, 14.079], [8.713, 3.507, 18.96], [0.807, 5.294, 22.187], [3.394, 7.046, 21.086], [3.43, 6.814, 18.941], [1.293, 9.423, 17.362], [0.807, 1.795, 22.185], [-0.489, 0.048, 22.558], [3.07, 8.939, 12.929], [8.644, 3.546, 21.085], [8.643, 7.047, 21.085], [-0.49, 7.05, 22.561], [-0.444, 1.799, 20.601], [0.681, 7.471, 12.056], [8.816, 6.403, 13.69], [4.614, 1.722, 14.99], [5.165, 5.485, 18.436], [2.28, 8.795, 20.797], [2.48, 0.51, 14.983], [6.433, 9.614, 13.343], [7.202, 0.044, 22.607], [6.541, 1.502, 17.539], [4.893, 4.845, 15.11], [6.067, 3.682, 18.612], [1.952, 7.042, 22.609], [2.279, 1.797, 20.796], [6.004, 7.156, 18.785], [7.529, 8.796, 20.797], [4.811, 8.73, 18.419], [1.953, 3.545, 22.61], [6.342, 5.656, 11.28], [8.643, 0.046, 21.084], [3.936, 0.066, 18.975], [9.672, 5.315, 18.418], [9.378, 0.031, 18.655], [3.392, 0.046, 21.084], [4.76, 0.05, 22.557], [-0.442, 5.3, 20.602], [7.529, 1.797, 20.795], [4.76, 7.049, 22.56], [2.263, 5.216, 18.235], [-0.443, 8.799, 20.601], [6.249, 9.43, 17.452], [3.877, 1.825, 16.748], [6.058, 5.294, 22.186], [4.808, 8.799, 20.602], [-0.3, 0.101, 15.314], [3.499, 3.71, 18.985], [7.203, 3.544, 22.609], [7.33, 3.427, 17.053], [7.416, 8.912, 14.74], [7.908, -0.108, 16.62], [6.326, 5.624, 14.052], [6.216, 5.424, 16.66], [0.701, 3.886, 18.286], [7.853, 6.779, 15.515], [6.13, 2.648, 12.11], [3.616, 5.244, 16.799], [8.924, 2.057, 16.794], [4.764, 9.972, 14.462], [1.202, 0.136, 16.086], [3.345, 8.554, 14.786], [3.826, 8.666, 16.49], [8.746, 5.02, 16.731]]}, "run_times": ["melt and quench of 2 cells with the learned potential PET-MAD, 64 runs (158 atoms): 2,080 to 5,128 s each on 4 vCPUs (AMD EPYC, Intel Xeon).", "r²SCAN relaxation, 128 runs (158 atoms): 125 to 677 s each on 16 vCPUs (AMD EPYC, Intel Xeon).", "HSE06 single point, 3 runs (158 atoms): 720 to 1,061 s each on 16 vCPUs (AMD EPYC)."]}